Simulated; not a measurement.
{"formula": "Li3NbO4", "space_group": "I-43m", "property": "core-level shift in X-ray photoemission", "of": {"line": "O 1s", "reference": "IrO₂, in space group 136"}, "method": {"name": "r²SCAN without spin–orbit coupling, with a core electron taken out of one atom in a supercell of 64 atoms, and the valence electrons relaxed (ΔSCF). Our own script subtracts the reference crystal's result", "program": "VASP 6.6.1, with our DFT code and pydefect 0.10.1 for a charged supercell's images", "known_error": "In our tests on 16 lines of oxides with a gap, 11 shifts were 0.4 to 1.5 eV above the measured ones, by 1.1 on average, and the others, which were Ti's and those of the narrow-gap Bi₂O₂Se, were up to 0.8 below them."}, "notes": ["The hole leaves the supercell charged. The screening part includes a correction of +0.66 eV for its periodic images, with the electrons' permittivity of 3.7 that our DFT code gives in r²SCAN.", "Counted from the valence band's top, as the known error's measurements of such crystals are too, a shift tells as much of that top as of the atom's charge. Counted from the Fermi level, as most spectra are, the line would lie higher by up to that top's real distance from the conduction band. The top is r²SCAN's, whose error differs between kinds of state, so a small shift between two crystals with unlike tops may be the functional's.", "The sites of O are numbered as the structure lists them, and a value without a site is the mean over its atoms.", "A positive shift is a higher binding energy than the reference's. The initial-state part is from the level's depth in the ground state, and the screening part is positive where the hole is screened less well than in the reference. Satellites, vibrations and surfaces are left out.", "The level's depth is from the crystal's own cell, and the screening part from two runs of the supercell with the same settings, with the hole and without. There the hole's atom is a species of its own, and the others may have softer PAW files.", "The reference was calculated at its measured structure.", "The remaining notes are on the crystal's structure and ground state.", "In a wide-gap oxide of Ti, V, Nb, Ta, Mo or W, the gap in r²SCAN is typically 0 to 15% below the measured edge of absorption, by our tests."], "values": {"binding_energy_from_the_valence_band_top_eV": 527.71, "binding_energy_shift_eV": -2.29, "initial_state_part_eV": -3.95, "screening_part_eV": 1.66, "binding_energy_from_the_valence_band_top_by_site_eV": {"O1": 527.69, "O2": 527.72}, "binding_energy_shift_by_site_eV": {"O1": -2.31, "O2": -2.28}, "initial_state_part_by_site_eV": {"O1": -3.88, "O2": -3.98}, "screening_part_by_site_eV": {"O1": 1.57, "O2": 1.69}, "counted_from": "the valence band's top", "reference_counted_from": "the Fermi level"}, "structure": {"cell": {"a": 8.397}, "sites": [["Li", "24g", 0.1211, 0.1211, 0.3937], ["Nb", "8c", 0.3594, 0.3594, 0.3594], ["O", "8c", 0.1134, 0.1134, 0.1134], ["O", "24g", 0.123, 0.123, 0.6372]], "relaxed_in": "r²SCAN", "starting_structure": "a measured one from the Crystallography Open Database"}, "ground_state": {"method": "r²SCAN", "program": "our DFT code", "energy_above_hull_meV_per_atom": 0, "magnetic_order": "none"}, "run_times": {"this_property": ["Our DFT code, r²SCAN DFPT permittivity and Born charges with their ground state (32 atoms, 32 k-points, 32-point k-mesh for the density and further k-points of its own for the field's response): 12 s on 16 vCPUs (AMD EPYC).", "pydefect, image-charge correction: 1 s on 4 vCPUs (AMD EPYC).", "Its runs, timed or not, include those on its reference."]}}